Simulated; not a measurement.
{"formula": "Rb2TlRhCl6", "space_group": "Fm-3m", "property": "relaxed structure and formation energy", "method": {"name": "r²SCAN+rVV10", "program": "our DFT code"}, "notes": ["A learned potential took the relaxation's first steps, and DFT finished it. No distortion of lower symmetry was looked for, except any that an order of spins or orbitals brings, so the crystal may be unstable against one.", "The values with spin–orbit coupling rest on a further run, with no atom moved. All the others leave it out. In our tests on six compounds, our DFT code and VASP differed by 0.01 eV per atom on average in the coupling's effect on the formation energy.", "The hull is built from a list of measured and predicted phases of these elements, in the same method. Most of those were relaxed by a learned potential and then loosely by DFT, which in a few left the potential's cell as it was.", "In our tests the cohesive energies of 22 transition metals missed by 0.4 eV per atom on average, and a compound carries its elements' errors in proportion.", "Without spin–orbit coupling, which lowers free atoms of Tl, Pb, Bi and Po, the cohesive energy is too high.", "The formation energy is relative to bcc Rb, hcp Tl, fcc Rh and Cl₂ molecules.", "Our list of phases has no other structure of this formula, so none was compared.", "In our tests on compounds of Rh, Ir, Pd, Pt or Au with oxygen or a halogen, the gap in r²SCAN+rVV10 was typically 30 to 50% narrower than HSE06's, which may itself be too wide.", "With spin–orbit coupling a gap in r²SCAN+rVV10 is usually too narrow, so it needn't be nearer the real one than the gap without."], "structure": {"cell": {"a": 10.465}, "sites": [["Rb", "8c", 0.25, 0.25, 0.25], ["Tl", "4a", 0, 0, 0], ["Rh", "4b", 0.5, 0.5, 0.5], ["Cl", "24e", 0.2758, 0, 0]], "relaxed_in": "r²SCAN+rVV10", "before_relaxation": {"source": "a calculated one from the Alexandria database", "space_group": "Fm-3m", "cell": {"a": 10.688}, "sites": [["Rb", "8c", 0.25, 0.25, 0.25], ["Tl", "4a", 0, 0, 0], ["Rh", "4b", 0.5, 0.5, 0.5], ["Cl", "24e", 0.2779, 0, 0]]}}, "values": {"formation_energy_eV_per_atom": -1.548, "energy_above_hull_meV_per_atom": 29, "cohesive_energy_eV_per_atom": 3.32, "band_gap_eV": 1.86, "gap_is_direct": false, "least_direct_gap_eV": 1.87, "density_g_per_cm3": 4.0, "volume_Å3_per_atom": 28.65, "magnetic_order": "none", "formation_energy_with_spin_orbit_eV_per_atom": -1.532, "band_gap_with_spin_orbit_eV": 1.69, "least_direct_gap_with_spin_orbit_eV": 1.75, "dimensions_of_bonding": 3, "is_polar": false, "nearest_neighbours_Å": {"Rh–Cl": 2.35, "Tl–Cl": 2.89, "Rb–Cl": 3.71}, "neighbours": {"Rb": "12 Cl at 3.71 Å [RbCl₁₂ cuboctahedron]", "Tl": "6 Cl at 2.89 Å [TlCl₆ octahedron]", "Rh": "6 Cl at 2.35 Å [RhCl₆ octahedron]", "Cl": "1 Rh at 2.35 Å, 1 Tl at 2.89 Å (Rh–Cl–Tl 180°) and 4 Rb at 3.71 Å"}, "lowest_mixture_of_other_formulas": [{"formula": "Rb3Rh2Cl9", "space_group": "P6_3/mmc", "share_of_atoms": 0.467, "formation_energy_eV_per_atom": -1.576, "structure_is_by_analogy": true}, {"formula": "Rb3RhCl6", "space_group": "P2_1/c", "share_of_atoms": 0.333, "formation_energy_eV_per_atom": -1.797, "structure_is_by_analogy": true}, {"formula": "TlCl", "space_group": "Pm-3m", "share_of_atoms": 0.2, "formation_energy_eV_per_atom": -1.214, "structure_is_from": "the Materials Project"}], "energy_above_that_mixture_meV_per_atom": 29}, "notes_on_the_results": {"notes": ["Through its 6 Cl, Tl shares corners with 6 Rh. Through its 6 Cl, Rh shares corners with 6 Tl. That count leaves out Rb.", "No moments survive from a start with parallel spins.", "The band gap is indirect, from L to a point near k = (0.5, 0.5, 0.06). At their nearest, the two edges' k-points lie 0.27 Å⁻¹ apart. The least direct gap lies at L. Here k is in the reciprocal axes of the conventional cell."], "on_the_method": {"known_error": "On compounds with a large volume per atom in our tests, it missed measured formation enthalpies by 0.06 eV per atom and volumes by 1.7% on average. Its competing phases and elements may have used any of our builds. Put on one zero, their energies agreed within 0.13 meV per atom in nine of ten, but about one magnetic run in fifty ended in another state."}}, "run_times": {"relaxation_and_ground_state": ["The learned potential PET-MAD, first guess at the structure, which DFT may not use (10 atoms): 11 s on 4 vCPUs (AMD EPYC).", "Our DFT code, r²SCAN+rVV10 single point, 2 runs (10 atoms, 3×3×3 k-mesh): 7 s and 11 s (spin-polarised) on 4 vCPUs (Intel Xeon).", "Our DFT code, r²SCAN+rVV10 relaxation, 2 runs (10 atoms): 10 s (3×3×3 k-mesh, 5 steps) and 12 s (5×5×5 k-mesh, 4 steps) on 4 vCPUs (Intel Xeon).", "Our DFT code, r²SCAN+rVV10 single point with band energies, 2 runs (10 atoms, 3×3×3 k-mesh): 8 s (bands at 17 k-points) and 11 s (bands at 22 k-points) on 4 vCPUs (Intel Xeon).", "Our DFT code, r²SCAN+rVV10+SOC single point with band energies, 2 runs (10 atoms, 3×3×3 k-mesh): 7 s (bands at 9 k-points) and 7 s (with a search for the band edges over many further k-points) on 16 vCPUs (Intel Xeon).", "Together these used 8.4 vCPU-minutes."]}}